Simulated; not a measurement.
{"formula": "Cu3Mg2SbO6", "space_group": "R-3c", "property": "effective masses", "method": {"name": "r²SCAN without spin–orbit coupling or phonons, as the bare bands' conductivity masses, averaged over each edge's carriers at 300 K", "program": "The DFT code and BoltzTraP2 26.3.1"}, "notes": ["A carrier's mass is the harmonic mean over directions.", "The distance to the next band is the least at one k-point, among the states within 0.1 eV of the edge.", "The remaining notes are on the crystal's structure and ground state.", "r²SCAN puts Cu's and Ag's filled d levels too high, so such a compound's gap is typically 0.8 to 1.5 eV too narrow, and can close."], "caution": "Some of these results are doubtful; see the notes after them.", "structure": {"cell": {"a": 5.351, "c": 34.383}, "sites": [["Cu", "18e", 0.3482, 0, 0.25], ["Mg", "12c", 0, 0, 0.1671], ["Sb", "6b", 0, 0, 0], ["O", "36f", 0.0012, 0.3203, 0.5299]], "relaxed_in": "r²SCAN", "starting_structure": "a calculated one from the Open Quantum Materials Database"}, "values": {"electron_mass_mₑ": 0.68, "electron_masses_by_direction_mₑ": {"in the ab plane": 0.77, "along c": 0.55}, "electron_density_of_states_mass_mₑ": 0.68, "effective_density_of_conduction_states_at_300_K_per_cm3": 1.4e+19, "conduction_bottom_at": "Γ", "distance_to_the_next_conduction_band_eV": 0.8, "hole_mass_mₑ": 3.9, "hole_masses_by_direction_mₑ": {"in the ab plane": 3.1, "along c": 9.2}, "hole_density_of_states_mass_mₑ": 8.8, "effective_density_of_valence_states_at_300_K_per_cm3": 6.6e+20, "valence_top_at": "Γ", "distance_to_the_next_valence_band_eV": 0.0}, "ground_state": {"method": "r²SCAN", "program": "dft", "energy_above_hull_meV_per_atom": 0, "magnetic_order": "none"}, "notes_on_the_results": {"notes": ["Two bands meet at the valence top.", "The gap of these bands, 1.43 eV, is well under HSE06's with spin–orbit coupling, 2.50, so their edges may be other states than the real ones, or have other shapes."], "on_the_method": {"known_error": "We have no test on bands as narrow as its holes', whose masses depend strongly on the functional, and whose real carriers often hop as small polarons."}}, "run_times": {"this_property": ["r²SCAN single point with band energies, 5 runs (24 atoms, 49 k-points): from 7 s (bands at 32 k-points) to 37 s (bands at 320 k-points) on 16 vCPUs (AMD EPYC), summing to 1.9 min.", "BoltzTraP2, band interpolation and Boltzmann transport (24 atoms, 6 bands, 447 irreducible k-points): 6 s on 4 vCPUs (AMD EPYC).", "Together these used 30 vCPU-minutes."]}}